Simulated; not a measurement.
{"formula": "CsKMnCl4", "space_group": "P2_1/m", "property": "orbital make-up of the electronic states", "method": {"name": "r²SCAN+U+rVV10 (U = 1.7 eV on Mn), with Löwdin's projections of the states", "program": "our DFT code", "known_error": "In our tests on eleven compounds of Cr to Ni, VASP's U, which acts on other orbitals than our DFT code's, gave the d states 1 to 9 points more of the valence edge, in one made the lowest empty state another band's, and moved the d states' centre up by up to 0.4 eV and the anion's p down by up to 0.6 in the five where those were compared, while another choice of orbitals often changes a share by 10 to 60% of itself."}, "notes": ["Our DFT code projects the states on free atoms' orbitals, made orthogonal by Löwdin's method, and our own script averages over energy, so counts and shares are approximate.", "A shell's centre is the mean energy of the middle 80% of its filled states, over all its element's atoms, and its marks are the means around their 10% and 90% points. Its count includes its share of the bonds, so a formally empty shell has one too.", "Energies are from the valence-band top, and states are counted down to −12 eV, or −17 for Cs 5p, K 3p and Cl 3p. A shell may have gaps between its marks, so its centre is a mean and needn't be a level. Weight in a distant band can pull a mark far out, and the centre too.", "The U lowers the filled states of the shell that it acts on and raises the empty ones, so these figures depend on its size.", "The shares of the highest filled and the lowest empty state are means over any states that are degenerate with them. Those within 0.3 eV can differ, since a flatter band nearby can outweigh that state.", "The rest of the states lies in shells that aren't named, such as most elements' outer s, or in no orbital, as between the atoms. At the lowest empty state it is so large that the named shells are a poor description. Most metals' empty p shells aren't projected on, so their neighbours' counts and shares take in part of that weight.", "The empty d shell of Cs isn't projected on, so the other atoms' shares take in part of that weight.", "These states are calculated without spin–orbit coupling, which would split Cs 5p.", "The remaining notes are on the crystal's structure and ground state.", "In our tests on five chlorides and bromides, the gap in r²SCAN with a U was up to 1.5 eV too narrow.", "r²SCAN+U+rVV10 can choose the wrong magnetic order, or give one to a crystal that really has none."], "caution": "The crystal's structure or ground state is in some doubt; see the notes after the results.", "structure": {"cell": {"a": 6.453, "b": 7.185, "c": 10.01, "beta": 113.35}, "sites": [["Cs", "2e", 0.1567, 0.25, 0.4061], ["K", "2e", 0.3124, 0.25, 0.9737], ["Mn", "2e", 0.6769, 0.25, 0.7873], ["Cl", "2e", 0.9046, 0.25, 0.6562], ["Cl", "2e", 0.877, 0.25, 0.0427], ["Cl", "4f", 0.5594, 0.4884, 0.2624]], "relaxed_in": "r²SCAN+U+rVV10 (U = 1.7 eV on Mn)", "starting_structure": "a calculated one from the Alexandria database"}, "values": {"filled_shells": {"Cs 5p": {"electrons_per_atom": 6.0, "centre_eV": -6.78, "lower_mark_eV": -6.9, "upper_mark_eV": -6.6}, "K 3p": {"electrons_per_atom": 6.0, "centre_eV": -12.23, "lower_mark_eV": -12.3, "upper_mark_eV": -12.2}, "Mn 3d": {"electrons_per_atom": 5.2, "centre_eV": -2.51, "lower_mark_eV": -3.7, "upper_mark_eV": -0.4}, "Cl 3p": {"electrons_per_atom": 5.7, "centre_eV": -1.96, "lower_mark_eV": -3.4, "upper_mark_eV": -0.8}}, "shares_within_0.3_eV_of_the_valence_band_top_percent": {"Cl 3p": 67, "Mn 3d": 31, "the rest": 2}, "shares_within_0.3_eV_of_the_conduction_band_bottom_percent": {"Mn 3d": 83, "Cl 3p": 5, "the rest": 13}, "shares_of_the_highest_filled_state_percent": {"Cl 3p": 70, "Mn 3d": 28, "the rest": 1}, "shares_of_the_lowest_empty_state_percent": {"Mn 3d": 11, "Cl 3p": 3, "the rest": 86}}, "ground_state": {"method": "r²SCAN+U+rVV10", "program": "our DFT code", "energy_above_hull_meV_per_atom": 53, "magnetic_order": "antiferromagnetic"}, "notes_on_the_results": {"notes": ["The highest energy at which Cs 5p holds most of the states is −6.67 eV, and the next band begins 2.85 eV above that. The highest energy at which K 3p holds most of the states is −12.12 eV, and the next band begins 5.20 eV above that.", "The remaining notes are on the crystal's structure and ground state.", "The crystal's relaxation moved far from the starting structure."]}, "run_times": {"this_property": ["Our DFT code, r²SCAN+U+rVV10 single point with density of states (14 atoms, 48 k-points, 432-point k-mesh for the density of states, spin-polarised): 81 s on 16 vCPUs (AMD EPYC)."]}}